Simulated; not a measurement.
{"formula": "NaRu2O4", "space_group": "Pnma", "property": "band gap", "method": {"name": "HSE06, without phonons or spin–orbit coupling", "program": "dft", "known_error": "In our tests HSE06 left no gap in two magnets that are measured to have one of about 1 eV or more."}, "notes": ["The calculation keeps the crystal's symmetry, so it could miss a gap that needs orbitals or charges to order, or atoms to pair.", "Spin–orbit coupling, which is left out, can open a gap in a partly filled 4d or 5d shell.", "An atomic sphere holds only a third to three quarters of a 4d or 5d ion's spin.", "The remaining notes are on the crystal's structure and ground state.", "Without a U, r²SCAN can turn an insulating oxide or halide with moments into a metal.", "r²SCAN can give a metal moments that are too large, or that the real one lacks, and can choose the wrong order."], "caution": "The crystal's structure or ground state is in some doubt; see the notes after the results.", "structure": {"cell": {"a": 9.261, "b": 2.933, "c": 10.944}, "sites": [["Na", "4c", 0.2406, 0.25, 0.1538], ["Ru", "4c", 0.0602, 0.25, 0.3835], ["Ru", "4c", 0.0855, 0.25, 0.8949], ["O", "4c", 0.0832, 0.25, 0.5676], ["O", "4c", 0.2942, 0.25, 0.843], ["O", "4c", 0.3879, 0.25, 0.5232], ["O", "4c", 0.476, 0.25, 0.2814]], "relaxed_in": "r²SCAN", "starting_structure": "a calculated one from the Materials Project"}, "values": {"band_gap_eV": 0.0, "sizes_of_the_largest_moments_within_atomic_spheres_μB": {"Ru": 0.92, "O": 0.14}}, "ground_state": {"method": "r²SCAN", "program": "dft", "energy_above_hull_meV_per_atom": 6, "band_gap_eV": 0.0, "magnetic_order": "antiferromagnetic"}, "notes_on_the_results": {"notes": ["The remaining notes are on the crystal's structure and ground state.", "Learned potentials relaxed some other structures of this formula and put them higher, and DFT didn't calculate them, so one may still be lower.", "The ground state leaves out spin–orbit coupling, which is strong on Ru, and can change or remove the moments, and with them the order and any gap."]}, "run_times": {"this_property": ["HSE06 single point with band energies, 2 runs (28 atoms, 81 k-points, bands at 9 k-points, spin-polarised): 12 min each on 32 vCPUs (AMD EPYC).", "PBEsol+U single point, 5 runs (28 atoms, 10 k-points, spin-polarised): 11 to 21 s each on 4 vCPUs (AMD EPYC), summing to 86 s.", "PBEsol+U search for the lowest filling of the orbitals (28 atoms, 10 k-points, spin-polarised, light settings): 8.9 min on 4 vCPUs (AMD EPYC).", "Together these used 13 vCPU-hours."]}}